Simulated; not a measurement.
{"material": "amorphous Ta₀.₇Si₀.₃O₁.₇₁N₀.₄₃ on 4H-SiC", "family": "amorphous insulators on GaN and silicon carbide", "design": {"channel": "4H-SiC", "host": "Ta", "guest": "Si", "share": 0.3, "nitrogen": 0.2}, "what": "one periodic stack of amorphous Ta₀.₇Si₀.₃O₁.₇₁N₀.₄₃ and 4H-SiC(0001), with two interfaces", "formula": "Ta21C120H24N15O60Si129", "method": "Quenched from the melt with the learned potential PET-MAD, and partly relaxed in r²SCAN with the channel's inner planes held. The barriers use this stack's line-up, HSE06 edges for the channel, and dielectric-dependent PBE0 edges for the vibrating glass. The channel is two mirrored halves, whose backs are capped with hydrogen and face each other across a gap.", "check_against_measurements": {"summary": "Barriers for holes were compared with 18 photoemission values from three groups, mostly of simple oxides on GaN. A change of insulator within one group's values was 0.63 eV off, against 1.03 eV for predicting no change, but among the metal oxides alone it was hardly better than predicting no change. Barriers for electrons failed the same check (1.6 eV off, no better than no change), and oxynitrides, the interface's own dipole and the other properties are unchecked.", "properties": {"barrier for holes": {"bar": "missed, with an error in a change of 0.63 eV, where 0.5 was allowed and predicting no change gives 1.03", "least_change_taken_as_resolved": "0.65 eV"}}, "failed": {"barrier for electrons": "an error in a change of 1.63 eV, against a bar of 0.50 and 1.60 for predicting no change"}}, "known_limit": "Against 12 measured cases on GaN and SiC, ten of this method's conduction edges were within about 0.8 eV, as often high as low. MgO's was about 3 eV too low, and that of an oxide of Al and Ti 1.5 eV too high. So a change in the barrier for electrons between insulators was no better than predicting none.", "caveats": ["By our own rule, a cell is partly crystallised if its cations' strongest Bragg peak is over half a perfect crystal's. Glassy ones have 0.15 to 0.4 of it, and some lie between.", "The hybrid's gaps of these glasses can miss those of real films by about 2 eV either way. Silica's is 9.9 eV against a measured 8.9 (Afanas'ev and Stesmans, 2000), and MgO's barriers on GaN are 2.3 eV for holes and 0.1 for electrons, against a measured 1.2 and 2.8 (Supardan and colleagues, 2019)."], "quench_ps": 13.8, "partly_crystallised": false, "strongest_bragg_peak_of_the_cations": 0.253, "barriers_ev": {"electrons": 0.215, "holes": 1.53}, "r2scan_gap_at_one_k_point_ev": 2.526, "largest_force_left_ev_angstrom": 0.126, "structure_from_learned_potential": {"lattice_angstrom": [[9.228, 5.328, 0.0], [-9.228, 5.328, 0.0], [0.0, 0.0, 44.69]], "sites_fractional": [["Si", 0.995, 0.5032, 0.6144], ["Si", 0.1707, 0.8412, 0.6132], ["Si", 0.001, 0.0051, 0.6143], ["Si", 0.1644, 0.339, 0.6133], ["Si", 0.3359, 0.6706, 0.613], ["Si", 0.3336, 0.1693, 0.6125], ["Si", 0.5007, 0.5047, 0.6121], ["Si", 0.6678, 0.8368, 0.6119], ["Si", 0.5003, 0.0049, 0.6123], ["Si", 0.6682, 0.3418, 0.6142], ["Si", 0.8368, 0.6752, 0.6132], ["Si", 0.8364, 0.1721, 0.6137], ["C", 0.1661, 0.6692, 0.6013], ["C", 0.3347, 0.0041, 0.5976], ["C", 0.1673, 0.1725, 0.6001], ["C", 0.3326, 0.5028, 0.5988], ["C", 0.5008, 0.8379, 0.5987], ["C", 0.5006, 0.3372, 0.5998], ["C", 0.6687, 0.6706, 0.5983], ["C", 0.8338, 0.0044, 0.5996], ["C", 0.6686, 0.173, 0.6005], ["C", 0.8335, 0.5059, 0.5991], ["C", 0.0033, 0.8393, 0.5993], ["C", 0.9994, 0.3394, 0.5989], ["Si", 0.1662, 0.6667, 0.5575], ["Si", 0.3332, 0.0004, 0.5563], ["Si", 0.1665, 0.1675, 0.5573], ["Si", 0.3329, 0.5002, 0.5567], ["Si", 0.5, 0.834, 0.5566], ["Si", 0.5003, 0.334, 0.557], ["Si", 0.6673, 0.6672, 0.5565], ["Si", 0.8335, 0.0008, 0.5571], ["Si", 0.6672, 0.1681, 0.5573], ["Si", 0.8335, 0.5009, 0.557], ["Si", 0.0006, 0.8344, 0.557], ["Si", 0.9998, 0.3346, 0.5569], ["C", 0.1667, 0.5, 0.5429], ["C", 0.3333, 0.8333, 0.5429], ["C", 0.1667, 1.0, 0.5429], ["C", 0.3333, 0.3333, 0.5429], ["C", 0.5, 0.6667, 0.5429], ["C", 0.5, 0.1667, 0.5429], ["C", 0.6667, 0.5, 0.5429], ["C", 0.8333, 0.8333, 0.5429], ["C", 0.6667, 1.0, 0.5429], ["C", 0.8333, 0.3333, 0.5429], ["C", 0.0, 0.6667, 0.5429], ["C", 0.0, 0.1667, 0.5429], ["Si", 0.1667, 0.5, 0.5005], ["Si", 0.3333, 0.8333, 0.5005], ["Si", 0.1667, 1.0, 0.5005], ["Si", 0.3333, 0.3333, 0.5005], ["Si", 0.5, 0.6667, 0.5005], ["Si", 0.5, 0.1667, 0.5005], ["Si", 0.6667, 0.5, 0.5005], ["Si", 0.8333, 0.8333, 0.5005], ["Si", 0.6667, 1.0, 0.5005], ["Si", 0.8333, 0.3333, 0.5005], ["Si", 0.0, 0.6667, 0.5005], ["Si", 0.0, 0.1667, 0.5005], ["C", 0.1667, 0.6667, 0.4864], ["C", 0.3333, 0.0, 0.4864], ["C", 0.1667, 0.1667, 0.4864], ["C", 0.3333, 0.5, 0.4864], ["C", 0.5, 0.8333, 0.4864], ["C", 0.5, 0.3333, 0.4864], ["C", 0.6667, 0.6667, 0.4864], ["C", 0.8333, 0.0, 0.4864], ["C", 0.6667, 0.1667, 0.4864], ["C", 0.8333, 0.5, 0.4864], ["C", 0.0, 0.8333, 0.4864], ["C", 0.0, 0.3333, 0.4864], ["Si", 0.1667, 0.6667, 0.4442], ["Si", 0.3333, 0.0, 0.4442], ["Si", 0.1667, 0.1667, 0.4442], ["Si", 0.3333, 0.5, 0.4442], ["Si", 0.5, 0.8333, 0.4442], ["Si", 0.5, 0.3333, 0.4442], ["Si", 0.6667, 0.6667, 0.4442], ["Si", 0.8333, 0.0, 0.4442], ["Si", 0.6667, 0.1667, 0.4442], ["Si", 0.8333, 0.5, 0.4442], ["Si", 0.0, 0.8333, 0.4442], ["Si", 0.0, 0.3333, 0.4442], ["C", 1.0, 0.5, 0.4302], ["C", 0.1667, 0.8333, 0.4302], ["C", 0.0, 0.0, 0.4302], ["C", 0.1667, 0.3333, 0.4302], ["C", 0.3333, 0.6667, 0.4302], ["C", 0.3333, 0.1667, 0.4302], ["C", 0.5, 0.5, 0.4302], ["C", 0.6667, 0.8333, 0.4302], ["C", 0.5, 1.0, 0.4302], ["C", 0.6667, 0.3333, 0.4302], ["C", 0.8333, 0.6667, 0.4302], ["C", 0.8333, 0.1667, 0.4302], ["Si", 1.0, 0.5, 0.3878], ["Si", 0.1667, 0.8333, 0.3878], ["Si", 0.0, 0.0, 0.3878], ["Si", 0.1667, 0.3333, 0.3878], ["Si", 0.3333, 0.6667, 0.3878], ["Si", 0.3333, 0.1667, 0.3878], ["Si", 0.5, 0.5, 0.3878], ["Si", 0.6667, 0.8333, 0.3878], ["Si", 0.5, 1.0, 0.3878], ["Si", 0.6667, 0.3333, 0.3878], ["Si", 0.8333, 0.6667, 0.3878], ["Si", 0.8333, 0.1667, 0.3878], ["C", 0.1667, 0.6667, 0.3737], ["C", 0.3333, 0.0, 0.3737], ["C", 0.1667, 0.1667, 0.3737], ["C", 0.3333, 0.5, 0.3737], ["C", 0.5, 0.8333, 0.3737], ["C", 0.5, 0.3333, 0.3737], ["C", 0.6667, 0.6667, 0.3737], ["C", 0.8333, 0.0, 0.3737], ["C", 0.6667, 0.1667, 0.3737], ["C", 0.8333, 0.5, 0.3737], ["C", 0.0, 0.8333, 0.3737], ["C", 0.0, 0.3333, 0.3737], ["H", 0.1667, 0.6667, 0.3498], ["H", 0.3333, 0.0, 0.3498], ["H", 0.1667, 0.1667, 0.3498], ["H", 0.3333, 0.5, 0.3498], ["H", 0.5, 0.8333, 0.3498], ["H", 0.5, 0.3333, 0.3498], ["H", 0.6667, 0.6667, 0.3498], ["H", 0.8333, 0.0, 0.3498], ["H", 0.6667, 0.1667, 0.3498], ["H", 0.8333, 0.5, 0.3498], ["H", 0.0, 0.8333, 0.3498], ["H", 0.0, 0.3333, 0.3498], ["Si", 0.9994, 0.5014, 0.0013], ["Si", 0.1655, 0.838, 0.0004], ["Si", 0.9964, 0.0034, 0.9987], ["Si", 0.1664, 0.3373, 0.0004], ["Si", 0.3294, 0.6658, 0.9998], ["Si", 0.3343, 0.1677, 0.001], ["Si", 0.4988, 0.4985, 0.0007], ["Si", 0.6675, 0.8324, 0.999], ["Si", 0.4978, 0.9995, 0.9973], ["Si", 0.6681, 0.3362, 0.0006], ["Si", 0.8316, 0.6657, 0.9995], ["Si", 0.8341, 0.1682, 0.0009], ["C", 0.166, 0.6702, 0.0143], ["C", 0.3348, 0.0011, 0.0141], ["C", 0.1655, 0.1686, 0.0136], ["C", 0.3328, 0.5015, 0.0142], ["C", 0.4989, 0.8331, 0.012], ["C", 0.5, 0.3331, 0.0148], ["C", 0.6656, 0.666, 0.014], ["C", 0.8312, 0.9998, 0.0143], ["C", 0.6647, 0.1656, 0.0128], ["C", 0.8343, 0.5021, 0.0146], ["C", 0.997, 0.8359, 0.0133], ["C", 0.9999, 0.3352, 0.0152], ["Si", 0.1666, 0.6675, 0.0564], ["Si", 0.3341, 0.0002, 0.0563], ["Si", 0.166, 0.1669, 0.0561], ["Si", 0.3331, 0.5002, 0.0564], ["Si", 0.4998, 0.8335, 0.0555], ["Si", 0.5, 0.3332, 0.0566], ["Si", 0.6666, 0.6667, 0.0562], ["Si", 0.8331, 0.9996, 0.0563], ["Si", 0.6658, 0.166, 0.0558], ["Si", 0.8336, 0.5006, 0.0566], ["Si", 0.9992, 0.834, 0.0559], ["Si", 0.0001, 0.3335, 0.0568], ["C", 0.1667, 0.5, 0.0703], ["C", 0.3333, 0.8333, 0.0703], ["C", 0.1667, 1.0, 0.0703], ["C", 0.3333, 0.3333, 0.0703], ["C", 0.5, 0.6667, 0.0703], ["C", 0.5, 0.1667, 0.0703], ["C", 0.6667, 0.5, 0.0703], ["C", 0.8333, 0.8333, 0.0703], ["C", 0.6667, 1.0, 0.0703], ["C", 0.8333, 0.3333, 0.0703], ["C", 0.0, 0.6667, 0.0703], ["C", 0.0, 0.1667, 0.0703], ["Si", 0.1667, 0.5, 0.1127], ["Si", 0.3333, 0.8333, 0.1127], ["Si", 0.1667, 1.0, 0.1127], ["Si", 0.3333, 0.3333, 0.1127], ["Si", 0.5, 0.6667, 0.1127], ["Si", 0.5, 0.1667, 0.1127], ["Si", 0.6667, 0.5, 0.1127], ["Si", 0.8333, 0.8333, 0.1127], ["Si", 0.6667, 1.0, 0.1127], ["Si", 0.8333, 0.3333, 0.1127], ["Si", 0.0, 0.6667, 0.1127], ["Si", 0.0, 0.1667, 0.1127], ["C", 0.1667, 0.6667, 0.1268], ["C", 0.3333, 0.0, 0.1268], ["C", 0.1667, 0.1667, 0.1268], ["C", 0.3333, 0.5, 0.1268], ["C", 0.5, 0.8333, 0.1268], ["C", 0.5, 0.3333, 0.1268], ["C", 0.6667, 0.6667, 0.1268], ["C", 0.8333, 0.0, 0.1268], ["C", 0.6667, 0.1667, 0.1268], ["C", 0.8333, 0.5, 0.1268], ["C", 0.0, 0.8333, 0.1268], ["C", 0.0, 0.3333, 0.1268], ["Si", 0.1667, 0.6667, 0.169], ["Si", 0.3333, 0.0, 0.169], ["Si", 0.1667, 0.1667, 0.169], ["Si", 0.3333, 0.5, 0.169], ["Si", 0.5, 0.8333, 0.169], ["Si", 0.5, 0.3333, 0.169], ["Si", 0.6667, 0.6667, 0.169], ["Si", 0.8333, 0.0, 0.169], ["Si", 0.6667, 0.1667, 0.169], ["Si", 0.8333, 0.5, 0.169], ["Si", 0.0, 0.8333, 0.169], ["Si", 0.0, 0.3333, 0.169], ["C", 1.0, 0.5, 0.183], ["C", 0.1667, 0.8333, 0.183], ["C", 0.0, 0.0, 0.183], ["C", 0.1667, 0.3333, 0.183], ["C", 0.3333, 0.6667, 0.183], ["C", 0.3333, 0.1667, 0.183], ["C", 0.5, 0.5, 0.183], ["C", 0.6667, 0.8333, 0.183], ["C", 0.5, 1.0, 0.183], ["C", 0.6667, 0.3333, 0.183], ["C", 0.8333, 0.6667, 0.183], ["C", 0.8333, 0.1667, 0.183], ["Si", 1.0, 0.5, 0.2254], ["Si", 0.1667, 0.8333, 0.2254], ["Si", 0.0, 0.0, 0.2254], ["Si", 0.1667, 0.3333, 0.2254], ["Si", 0.3333, 0.6667, 0.2254], ["Si", 0.3333, 0.1667, 0.2254], ["Si", 0.5, 0.5, 0.2254], ["Si", 0.6667, 0.8333, 0.2254], ["Si", 0.5, 1.0, 0.2254], ["Si", 0.6667, 0.3333, 0.2254], ["Si", 0.8333, 0.6667, 0.2254], ["Si", 0.8333, 0.1667, 0.2254], ["C", 0.1667, 0.6667, 0.2395], ["C", 0.3333, 0.0, 0.2395], ["C", 0.1667, 0.1667, 0.2395], ["C", 0.3333, 0.5, 0.2395], ["C", 0.5, 0.8333, 0.2395], ["C", 0.5, 0.3333, 0.2395], ["C", 0.6667, 0.6667, 0.2395], ["C", 0.8333, 0.0, 0.2395], ["C", 0.6667, 0.1667, 0.2395], ["C", 0.8333, 0.5, 0.2395], ["C", 0.0, 0.8333, 0.2395], ["C", 0.0, 0.3333, 0.2395], ["H", 0.1667, 0.6667, 0.2634], ["H", 0.3333, 0.0, 0.2634], ["H", 0.1667, 0.1667, 0.2634], ["H", 0.3333, 0.5, 0.2634], ["H", 0.5, 0.8333, 0.2634], ["H", 0.5, 0.3333, 0.2634], ["H", 0.6667, 0.6667, 0.2634], ["H", 0.8333, 0.0, 0.2634], ["H", 0.6667, 0.1667, 0.2634], ["H", 0.8333, 0.5, 0.2634], ["H", 0.0, 0.8333, 0.2634], ["H", 0.0, 0.3333, 0.2634], ["O", 0.8435, 0.2579, 0.7053], ["O", 0.5774, 0.9511, 0.7164], ["N", 0.7794, 0.9439, 0.901], ["Ta", 0.9972, 0.3497, 0.6744], ["O", 0.2442, 0.5601, 0.8596], ["O", 0.1428, 0.5418, 0.9125], ["Si", 0.2397, 0.5054, 0.8257], ["O", 0.3933, 0.0526, 0.7576], ["O", 0.3993, 0.5874, 0.8109], ["Ta", 0.8047, 0.8378, 0.9299], ["O", 0.5992, 0.0901, 0.8982], ["Ta", 0.228, 0.559, 0.7413], ["O", 0.7886, 0.5298, 0.703], ["O", 0.0141, 0.5017, 0.9645], ["Ta", 0.55, 0.6124, 0.7829], ["O", 0.3604, 0.0279, 0.698], ["O", 0.149, 0.3926, 0.7639], ["O", 0.1455, 0.3489, 0.65], ["O", 0.6655, 0.8668, 0.7733], ["Ta", 0.6232, 0.8049, 0.729], ["O", 0.3396, 0.1524, 0.6489], ["O", 0.6498, 0.8138, 0.6486], ["O", 0.8557, 0.1742, 0.9647], ["O", 0.9387, 0.3146, 0.8658], ["N", 0.8462, 0.507, 0.8396], ["O", 0.7901, 0.0249, 0.8366], ["Ta", 0.8968, 0.1059, 0.8759], ["O", 0.26, 0.8295, 0.8009], ["Ta", 0.3671, 0.0385, 0.8002], ["O", 0.9679, 0.6815, 0.7976], ["N", 0.3697, 0.5112, 0.9091], ["N", 0.2045, 0.1747, 0.7354], ["O", 0.5419, 0.0947, 0.8128], ["O", 0.4999, 0.524, 0.6486], ["O", 0.7973, 0.8877, 0.7062], ["N", 0.4256, 0.6519, 0.75], ["Ta", 0.2299, 0.0167, 0.7301], ["O", 0.4913, 0.4848, 0.9646], ["Si", 0.5046, 0.6694, 0.6617], ["Si", 0.1201, 0.7667, 0.7793], ["N", 0.1551, 0.3457, 0.9603], ["N", 0.8375, 0.4669, 0.907], ["N", 0.9641, 0.4912, 0.6549], ["O", 0.3006, 0.6427, 0.9632], ["O", 0.98, 0.217, 0.9134], ["O", 0.5174, 0.6719, 0.6969], ["O", 0.8554, 0.1882, 0.65], ["O", 0.1321, 0.6613, 0.7543], ["O", 0.485, 0.0084, 0.649], ["O", 0.1522, 0.4785, 0.7037], ["Ta", 0.9083, 0.4464, 0.8045], ["O", 0.722, 0.1379, 0.7615], ["O", 0.249, 0.0132, 0.8421], ["O", 0.1146, 0.8991, 0.7639], ["Ta", 0.711, 0.4887, 0.9323], ["O", 0.3613, 0.6727, 0.6496], ["Si", 0.3432, 0.0114, 0.6625], ["Ta", 0.9165, 0.8512, 0.6793], ["O", 0.8018, 0.4496, 0.769], ["O", 0.6798, 0.3702, 0.6509], ["O", 0.7085, 0.652, 0.8108], ["O", 0.8536, 0.2588, 0.8066], ["N", 0.8432, 0.6741, 0.6522], ["O", 0.1674, 0.862, 0.9644], ["O", 0.4, 0.7783, 0.8987], ["Ta", 0.4499, 0.9589, 0.9173], ["O", 0.0029, 0.8743, 0.9119], ["O", 0.6804, 0.3553, 0.9648], ["N", 0.0585, 0.0791, 0.8669], ["N", 0.9951, 0.022, 0.9591], ["O", 0.1126, 0.5295, 0.8102], ["Ta", 0.1054, 0.8912, 0.8731], ["O", 0.1981, 0.8655, 0.6498], ["N", 0.2804, 0.9747, 0.9046], ["O", 0.5914, 0.2816, 0.7249], ["Si", 0.8524, 0.6646, 0.8257], ["N", 0.9701, 0.0861, 0.7826], ["Ta", 0.9608, 0.4948, 0.8768], ["Si", 0.9962, 0.1832, 0.9473], ["O", 0.0707, 0.8839, 0.7048], ["O", 0.0945, 0.7103, 0.8727], ["Si", 0.1538, 0.5065, 0.9484], ["Ta", 0.1611, 0.2212, 0.7734], ["Ta", 0.6642, 0.1515, 0.7249], ["O", 0.6805, 0.8328, 0.9626], ["O", 0.3272, 0.1635, 0.9645], ["Ta", 0.3673, 0.3672, 0.9308], ["O", 0.2882, 0.1799, 0.7993], ["N", 0.9918, 0.995, 0.652], ["O", 0.183, 0.3322, 0.8213], ["O", 0.825, 0.6588, 0.963], ["Si", 0.3047, 0.6053, 0.8938], ["Ta", 0.6752, 0.4706, 0.7431], ["Ta", 0.1786, 0.0102, 0.9368], ["O", 0.9319, 0.7994, 0.8477], ["Si", 0.8128, 0.514, 0.6676], ["O", 0.2079, 0.185, 0.9186], ["Ta", 0.7888, 0.0525, 0.7955], ["Ta", 0.2302, 0.1966, 0.8432], ["N", 0.514, 0.4326, 0.7692], ["O", 0.7058, 0.6515, 0.9135], ["O", 0.6956, 0.6688, 0.7453], ["O", 0.5286, 0.3554, 0.9165], ["O", 0.3764, 0.3163, 0.8647], ["O", 0.4882, 0.9915, 0.9604]]}, "structure_after_r2scan": {"lattice_angstrom": [[9.228, 5.328, 0.0], [-9.228, 5.328, 0.0], [0.0, 0.0, 44.69]], "sites_fractional": [["Si", 0.9944, 0.4989, 0.6144], ["Si", 0.1704, 0.8378, 0.613], ["Si", 0.9989, 0.0001, 0.6145], ["Si", 0.1638, 0.335, 0.613], ["Si", 0.335, 0.6673, 0.613], ["Si", 0.333, 0.166, 0.6127], ["Si", 0.4994, 0.501, 0.612], ["Si", 0.6658, 0.8325, 0.6122], ["Si", 0.5001, 0.0018, 0.612], ["Si", 0.667, 0.3378, 0.6138], ["Si", 0.8357, 0.6702, 0.6132], ["Si", 0.835, 0.1677, 0.6131], ["C", 0.1654, 0.6661, 0.6013], ["C", 0.3342, 0.0015, 0.5975], ["C", 0.1662, 0.1684, 0.6003], ["C", 0.3316, 0.4997, 0.5987], ["C", 0.5, 0.8351, 0.5987], ["C", 0.4994, 0.3339, 0.5997], ["C", 0.6681, 0.6673, 0.5984], ["C", 0.8324, 0.0001, 0.5995], ["C", 0.6679, 0.1699, 0.6002], ["C", 0.8329, 0.5021, 0.599], ["C", 0.0024, 0.8355, 0.5994], ["C", 0.9988, 0.3359, 0.5987], ["Si", 0.166, 0.666, 0.5575], ["Si", 0.3332, 0.0001, 0.5563], ["Si", 0.1664, 0.1667, 0.5574], ["Si", 0.3326, 0.4996, 0.5567], ["Si", 0.4999, 0.8336, 0.5567], ["Si", 0.4999, 0.3333, 0.557], ["Si", 0.6673, 0.6668, 0.5566], ["Si", 0.8331, 0.9997, 0.5571], ["Si", 0.667, 0.1675, 0.5572], ["Si", 0.8334, 0.5003, 0.5569], ["Si", 0.0004, 0.8338, 0.5571], ["Si", 0.9997, 0.3341, 0.5568], ["C", 0.1667, 0.5, 0.5429], ["C", 0.3333, 0.8333, 0.5429], ["C", 0.1667, 1.0, 0.5429], ["C", 0.3333, 0.3333, 0.5429], ["C", 0.5, 0.6667, 0.5429], ["C", 0.5, 0.1667, 0.5429], ["C", 0.6667, 0.5, 0.5429], ["C", 0.8333, 0.8333, 0.5429], ["C", 0.6667, 1.0, 0.5429], ["C", 0.8333, 0.3333, 0.5429], ["C", 0.0, 0.6667, 0.5429], ["C", 0.0, 0.1667, 0.5429], ["Si", 0.1667, 0.5, 0.5005], ["Si", 0.3333, 0.8333, 0.5005], ["Si", 0.1667, 1.0, 0.5005], ["Si", 0.3333, 0.3333, 0.5005], ["Si", 0.5, 0.6667, 0.5005], ["Si", 0.5, 0.1667, 0.5005], ["Si", 0.6667, 0.5, 0.5005], ["Si", 0.8333, 0.8333, 0.5005], ["Si", 0.6667, 1.0, 0.5005], ["Si", 0.8333, 0.3333, 0.5005], ["Si", 0.0, 0.6667, 0.5005], ["Si", 0.0, 0.1667, 0.5005], ["C", 0.1667, 0.6667, 0.4864], ["C", 0.3333, 0.0, 0.4864], ["C", 0.1667, 0.1667, 0.4864], ["C", 0.3333, 0.5, 0.4864], ["C", 0.5, 0.8333, 0.4864], ["C", 0.5, 0.3333, 0.4864], ["C", 0.6667, 0.6667, 0.4864], ["C", 0.8333, 0.0, 0.4864], ["C", 0.6667, 0.1667, 0.4864], ["C", 0.8333, 0.5, 0.4864], ["C", 0.0, 0.8333, 0.4864], ["C", 0.0, 0.3333, 0.4864], ["Si", 0.1667, 0.6667, 0.4442], ["Si", 0.3333, 0.0, 0.4442], ["Si", 0.1667, 0.1667, 0.4442], ["Si", 0.3333, 0.5, 0.4442], ["Si", 0.5, 0.8333, 0.4442], ["Si", 0.5, 0.3333, 0.4442], ["Si", 0.6667, 0.6667, 0.4442], ["Si", 0.8333, 0.0, 0.4442], ["Si", 0.6667, 0.1667, 0.4442], ["Si", 0.8333, 0.5, 0.4442], ["Si", 0.0, 0.8333, 0.4442], ["Si", 0.0, 0.3333, 0.4442], ["C", 1.0, 0.5, 0.4302], ["C", 0.1667, 0.8333, 0.4302], ["C", 0.0, 0.0, 0.4302], ["C", 0.1667, 0.3333, 0.4302], ["C", 0.3333, 0.6667, 0.4302], ["C", 0.3333, 0.1667, 0.4302], ["C", 0.5, 0.5, 0.4302], ["C", 0.6667, 0.8333, 0.4302], ["C", 0.5, 1.0, 0.4302], ["C", 0.6667, 0.3333, 0.4302], ["C", 0.8333, 0.6667, 0.4302], ["C", 0.8333, 0.1667, 0.4302], ["Si", 1.0, 0.5, 0.3878], ["Si", 0.1667, 0.8333, 0.3878], ["Si", 0.0, 0.0, 0.3878], ["Si", 0.1667, 0.3333, 0.3878], ["Si", 0.3333, 0.6667, 0.3878], ["Si", 0.3333, 0.1667, 0.3878], ["Si", 0.5, 0.5, 0.3878], ["Si", 0.6667, 0.8333, 0.3878], ["Si", 0.5, 1.0, 0.3878], ["Si", 0.6667, 0.3333, 0.3878], ["Si", 0.8333, 0.6667, 0.3878], ["Si", 0.8333, 0.1667, 0.3878], ["C", 0.1667, 0.6667, 0.3737], ["C", 0.3333, 0.0, 0.3737], ["C", 0.1667, 0.1667, 0.3737], ["C", 0.3333, 0.5, 0.3737], ["C", 0.5, 0.8333, 0.3737], ["C", 0.5, 0.3333, 0.3737], ["C", 0.6667, 0.6667, 0.3737], ["C", 0.8333, 0.0, 0.3737], ["C", 0.6667, 0.1667, 0.3737], ["C", 0.8333, 0.5, 0.3737], ["C", 0.0, 0.8333, 0.3737], ["C", 0.0, 0.3333, 0.3737], ["H", 0.1667, 0.6667, 0.3498], ["H", 0.3333, 0.0, 0.3498], ["H", 0.1667, 0.1667, 0.3498], ["H", 0.3333, 0.5, 0.3498], ["H", 0.5, 0.8333, 0.3498], ["H", 0.5, 0.3333, 0.3498], ["H", 0.6667, 0.6667, 0.3498], ["H", 0.8333, 0.0, 0.3498], ["H", 0.6667, 0.1667, 0.3498], ["H", 0.8333, 0.5, 0.3498], ["H", 0.0, 0.8333, 0.3498], ["H", 0.0, 0.3333, 0.3498], ["Si", 0.9998, 0.4985, 0.0013], ["Si", 0.166, 0.8348, 0.001], ["Si", 0.9972, 0.9996, 0.999], ["Si", 0.1664, 0.3336, 0.0007], ["Si", 0.3296, 0.6626, 0.9998], ["Si", 0.3346, 0.1648, 0.0014], ["Si", 0.4993, 0.4958, 0.0009], ["Si", 0.6684, 0.8295, 0.9989], ["Si", 0.4979, 0.9958, 0.9975], ["Si", 0.6686, 0.3331, 0.001], ["Si", 0.8323, 0.6625, 0.9998], ["Si", 0.8346, 0.1653, 0.0007], ["C", 0.1664, 0.6676, 0.0143], ["C", 0.3354, 0.9987, 0.0143], ["C", 0.1659, 0.1657, 0.0137], ["C", 0.3332, 0.4989, 0.0142], ["C", 0.4995, 0.83, 0.0118], ["C", 0.5005, 0.3307, 0.0149], ["C", 0.6661, 0.6635, 0.0139], ["C", 0.8316, 0.9973, 0.0142], ["C", 0.6652, 0.1628, 0.0127], ["C", 0.835, 0.4995, 0.0147], ["C", 0.9973, 0.8327, 0.0135], ["C", 0.9999, 0.3325, 0.0151], ["Si", 0.1667, 0.6671, 0.0564], ["Si", 0.3344, 0.9998, 0.0563], ["Si", 0.166, 0.1664, 0.0562], ["Si", 0.3331, 0.4997, 0.0564], ["Si", 0.4998, 0.8327, 0.0554], ["Si", 0.5001, 0.3327, 0.0566], ["Si", 0.6667, 0.6662, 0.0561], ["Si", 0.8331, 0.9991, 0.0562], ["Si", 0.6659, 0.1653, 0.0557], ["Si", 0.8339, 0.5002, 0.0566], ["Si", 0.9989, 0.8333, 0.056], ["Si", 1.0, 0.3331, 0.0568], ["C", 0.1667, 0.5, 0.0703], ["C", 0.3333, 0.8333, 0.0703], ["C", 0.1667, 1.0, 0.0703], ["C", 0.3333, 0.3333, 0.0703], ["C", 0.5, 0.6667, 0.0703], ["C", 0.5, 0.1667, 0.0703], ["C", 0.6667, 0.5, 0.0703], ["C", 0.8333, 0.8333, 0.0703], ["C", 0.6667, 1.0, 0.0703], ["C", 0.8333, 0.3333, 0.0703], ["C", 0.0, 0.6667, 0.0703], ["C", 0.0, 0.1667, 0.0703], ["Si", 0.1667, 0.5, 0.1127], ["Si", 0.3333, 0.8333, 0.1127], ["Si", 0.1667, 1.0, 0.1127], ["Si", 0.3333, 0.3333, 0.1127], ["Si", 0.5, 0.6667, 0.1127], ["Si", 0.5, 0.1667, 0.1127], ["Si", 0.6667, 0.5, 0.1127], ["Si", 0.8333, 0.8333, 0.1127], ["Si", 0.6667, 1.0, 0.1127], ["Si", 0.8333, 0.3333, 0.1127], ["Si", 0.0, 0.6667, 0.1127], ["Si", 0.0, 0.1667, 0.1127], ["C", 0.1667, 0.6667, 0.1268], ["C", 0.3333, 0.0, 0.1268], ["C", 0.1667, 0.1667, 0.1268], ["C", 0.3333, 0.5, 0.1268], ["C", 0.5, 0.8333, 0.1268], ["C", 0.5, 0.3333, 0.1268], ["C", 0.6667, 0.6667, 0.1268], ["C", 0.8333, 0.0, 0.1268], ["C", 0.6667, 0.1667, 0.1268], ["C", 0.8333, 0.5, 0.1268], ["C", 0.0, 0.8333, 0.1268], ["C", 0.0, 0.3333, 0.1268], ["Si", 0.1667, 0.6667, 0.169], ["Si", 0.3333, 0.0, 0.169], ["Si", 0.1667, 0.1667, 0.169], ["Si", 0.3333, 0.5, 0.169], ["Si", 0.5, 0.8333, 0.169], ["Si", 0.5, 0.3333, 0.169], ["Si", 0.6667, 0.6667, 0.169], ["Si", 0.8333, 0.0, 0.169], ["Si", 0.6667, 0.1667, 0.169], ["Si", 0.8333, 0.5, 0.169], ["Si", 0.0, 0.8333, 0.169], ["Si", 0.0, 0.3333, 0.169], ["C", 1.0, 0.5, 0.183], ["C", 0.1667, 0.8333, 0.183], ["C", 0.0, 0.0, 0.183], ["C", 0.1667, 0.3333, 0.183], ["C", 0.3333, 0.6667, 0.183], ["C", 0.3333, 0.1667, 0.183], ["C", 0.5, 0.5, 0.183], ["C", 0.6667, 0.8333, 0.183], ["C", 0.5, 1.0, 0.183], ["C", 0.6667, 0.3333, 0.183], ["C", 0.8333, 0.6667, 0.183], ["C", 0.8333, 0.1667, 0.183], ["Si", 1.0, 0.5, 0.2254], ["Si", 0.1667, 0.8333, 0.2254], ["Si", 0.0, 0.0, 0.2254], ["Si", 0.1667, 0.3333, 0.2254], ["Si", 0.3333, 0.6667, 0.2254], ["Si", 0.3333, 0.1667, 0.2254], ["Si", 0.5, 0.5, 0.2254], ["Si", 0.6667, 0.8333, 0.2254], ["Si", 0.5, 1.0, 0.2254], ["Si", 0.6667, 0.3333, 0.2254], ["Si", 0.8333, 0.6667, 0.2254], ["Si", 0.8333, 0.1667, 0.2254], ["C", 0.1667, 0.6667, 0.2395], ["C", 0.3333, 0.0, 0.2395], ["C", 0.1667, 0.1667, 0.2395], ["C", 0.3333, 0.5, 0.2395], ["C", 0.5, 0.8333, 0.2395], ["C", 0.5, 0.3333, 0.2395], ["C", 0.6667, 0.6667, 0.2395], ["C", 0.8333, 0.0, 0.2395], ["C", 0.6667, 0.1667, 0.2395], ["C", 0.8333, 0.5, 0.2395], ["C", 0.0, 0.8333, 0.2395], ["C", 0.0, 0.3333, 0.2395], ["H", 0.1667, 0.6667, 0.2634], ["H", 0.3333, 0.0, 0.2634], ["H", 0.1667, 0.1667, 0.2634], ["H", 0.3333, 0.5, 0.2634], ["H", 0.5, 0.8333, 0.2634], ["H", 0.5, 0.3333, 0.2634], ["H", 0.6667, 0.6667, 0.2634], ["H", 0.8333, 0.0, 0.2634], ["H", 0.6667, 0.1667, 0.2634], ["H", 0.8333, 0.5, 0.2634], ["H", 0.0, 0.8333, 0.2634], ["H", 0.0, 0.3333, 0.2634], ["O", 0.8416, 0.2391, 0.7048], ["O", 0.5722, 0.929, 0.7172], ["N", 0.7848, 0.9307, 0.9011], ["Ta", 0.9946, 0.3375, 0.674], ["O", 0.2423, 0.5353, 0.86], ["O", 0.1451, 0.5268, 0.9126], ["Si", 0.2413, 0.4808, 0.8261], ["O", 0.3922, 0.028, 0.7585], ["O", 0.4011, 0.565, 0.8116], ["Ta", 0.8094, 0.8264, 0.9307], ["O", 0.5988, 0.0733, 0.8982], ["Ta", 0.2262, 0.5304, 0.7416], ["O", 0.7894, 0.5135, 0.703], ["O", 0.0154, 0.4972, 0.9645], ["Ta", 0.553, 0.5906, 0.784], ["O", 0.3622, 0.0175, 0.698], ["O", 0.1476, 0.3644, 0.7641], ["O", 0.1442, 0.3412, 0.6496], ["O", 0.6593, 0.8419, 0.7742], ["Ta", 0.6166, 0.7825, 0.7299], ["O", 0.3386, 0.1468, 0.6492], ["O", 0.646, 0.8065, 0.6489], ["O", 0.8581, 0.1687, 0.9645], ["O", 0.9401, 0.2952, 0.8654], ["N", 0.8504, 0.4868, 0.84], ["O", 0.7896, 0.0028, 0.8377], ["Ta", 0.9037, 0.0899, 0.8757], ["O", 0.2603, 0.804, 0.8004], ["Ta", 0.3728, 0.0095, 0.8009], ["O", 0.971, 0.6603, 0.7983], ["N", 0.3747, 0.4983, 0.9089], ["N", 0.2029, 0.1525, 0.7373], ["O", 0.548, 0.0477, 0.8109], ["O", 0.4977, 0.518, 0.6485], ["O", 0.7905, 0.8651, 0.7068], ["N", 0.4249, 0.6246, 0.7508], ["Ta", 0.229, 0.9969, 0.7304], ["O", 0.4925, 0.4807, 0.9647], ["Si", 0.5006, 0.6619, 0.6619], ["Si", 0.1193, 0.7405, 0.7789], ["N", 0.1553, 0.3386, 0.9603], ["N", 0.8437, 0.454, 0.9074], ["N", 0.9627, 0.4813, 0.6548], ["O", 0.3002, 0.6361, 0.963], ["O", 0.9843, 0.2038, 0.913], ["O", 0.508, 0.6565, 0.6971], ["O", 0.8528, 0.1793, 0.6494], ["O", 0.1283, 0.6302, 0.755], ["O", 0.4854, 0.0046, 0.6488], ["O", 0.149, 0.4568, 0.7038], ["Ta", 0.9099, 0.4253, 0.8046], ["O", 0.7262, 0.1179, 0.7605], ["O", 0.2569, 0.9899, 0.843], ["O", 0.1121, 0.8697, 0.7626], ["Ta", 0.717, 0.4801, 0.9324], ["O", 0.3591, 0.6675, 0.6495], ["Si", 0.3437, 0.0062, 0.6624], ["Ta", 0.9149, 0.8399, 0.6793], ["O", 0.8069, 0.4315, 0.7688], ["O", 0.6777, 0.3636, 0.6506], ["O", 0.7137, 0.6323, 0.8114], ["O", 0.8464, 0.2359, 0.8072], ["N", 0.8434, 0.6651, 0.6522], ["O", 0.1674, 0.8562, 0.9649], ["O", 0.3991, 0.7625, 0.898], ["Ta", 0.4516, 0.9426, 0.9176], ["O", 0.0072, 0.8617, 0.9124], ["O", 0.6836, 0.3497, 0.9652], ["N", 0.0646, 0.0618, 0.8668], ["N", 0.9976, 0.0151, 0.959], ["O", 0.1137, 0.5025, 0.8105], ["Ta", 0.1102, 0.8709, 0.8741], ["O", 0.1987, 0.8608, 0.6496], ["N", 0.2815, 0.9594, 0.9055], ["O", 0.591, 0.262, 0.7257], ["Si", 0.857, 0.645, 0.8266], ["N", 0.9616, 0.0627, 0.7843], ["Ta", 0.9652, 0.4754, 0.8773], ["Si", 0.9972, 0.1753, 0.9473], ["O", 0.0713, 0.8725, 0.7039], ["O", 0.0983, 0.6905, 0.8731], ["Si", 0.1537, 0.4982, 0.9489], ["Ta", 0.1547, 0.1932, 0.7756], ["Ta", 0.6626, 0.1307, 0.7246], ["O", 0.6838, 0.8266, 0.9625], ["O", 0.3283, 0.1598, 0.9646], ["Ta", 0.3728, 0.3572, 0.9313], ["O", 0.2859, 0.1482, 0.7998], ["N", 0.9859, 0.9843, 0.6522], ["O", 0.1884, 0.3077, 0.8215], ["O", 0.829, 0.6547, 0.963], ["Si", 0.3061, 0.5894, 0.8938], ["Ta", 0.6769, 0.4505, 0.7435], ["Ta", 0.1819, 0.0026, 0.9371], ["O", 0.9376, 0.7811, 0.8481], ["Si", 0.8128, 0.504, 0.6674], ["O", 0.2137, 0.1768, 0.9183], ["Ta", 0.7782, 0.0289, 0.7969], ["Ta", 0.2408, 0.175, 0.8437], ["N", 0.5186, 0.4101, 0.7707], ["O", 0.711, 0.6414, 0.9135], ["O", 0.6921, 0.6459, 0.7456], ["O", 0.5349, 0.3471, 0.9169], ["O", 0.3886, 0.2975, 0.8643], ["O", 0.4868, 0.9827, 0.9606]]}, "definitions": "The barrier for holes is the channel's valence edge less the insulator's, and that for electrons is the insulator's conduction edge less the channel's. By our own rule, the glass's valence edge passes over one filled level for every 20 anions, which in oxides usually puts it 0.2 to 0.7 eV under the highest, and with nitrogen can put it further. Its conduction edge passes over up to as many empty levels that are spread over fewer than ten atoms.", "run_times": ["r²SCAN and HSE06 on the channel's crystal (8 atoms): 8 s on 16 vCPUs (Intel Xeon).", "melt, quench and vibrations of the glass with PET-MAD, 6 runs (104 atoms): 2,052 to 2,814 s each on 4 vCPUs (AMD EPYC).", "r²SCAN relaxation of the glass in the DFT code, 6 runs (104 atoms): 312 to 762 s each on 16 vCPUs (Intel Xeon).", "levels of the glass in the DFT code, once with HSE06 and twice with dielectric-dependent PBE0, 6 runs (104 atoms): 174 to 1,198 s each on 16 vCPUs (AMD EPYC, Intel Xeon).", "melt and quench of the insulator on the channel with PET-MAD, 10 runs (273 atoms): 737 to 3,133 s each on 16 vCPUs (AMD EPYC, Intel Xeon).", "r²SCAN relaxation of the stack in the DFT code, 10 runs (369 atoms): 167 to 811 s each on 16 vCPUs (Intel Xeon)."]}